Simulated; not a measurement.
{"material": "amorphous SiO₂/largely crystalline HfO₂ with an oxide layer of 75% Ac and 25% Ce", "family": "dipole layers between amorphous silica and largely crystalline hafnia", "design": {"dopant": "Ac", "codopant": "Ce", "share": 25}, "added_cations_1e14_per_cm2": {"Ac": 5.44, "Ce": 1.81}, "method": "Learned potentials made this structure. NEP89 quenched the two films, and PET-MAD relaxed them, and then, with every mass set to 25 u, melted the middle of the stack at 5000 K, held it at 3200 K for 4.5 ps, cooled it to 1400 K in 9 ps and then to 100 K, and relaxed it. r²SCAN at 500 eV (PAW, Γ point, dipole correction) then relaxed it for up to 12 steps, towards 0.12 eV/Å. Atoms tagged 0 stayed where the potentials put them, and those tagged 2 moved as one body. The undoped stacks' and crystalline oxides' values were calculated beforehand in the DFT code, with the same PAW files. A threshold shift is the vacuum step of a blank, which is the same stack with a layer of HfO₂, less this stack's.", "check_against_measurements": "This method missed its check: for six elements, differences between mean shifts were 0.32 V off, where 0.25 was allowed and predicting no change gives 0.44. That supports a large change's direction, and not its size. The other quantities are unchecked. No measured shift was compared for Ac. No measured shift was compared for Ce.", "limits": "There is no silicon channel, gate metal or fixed charge, and the layer was put at the interface by hand. The potentials have no explicit long-range electrostatics. PET-MAD's energies favour large dipoles more than r²SCAN's do, so it probably exaggerates differences between layers. The slab's free faces can set its gap. The melt's height is fixed by an assumed volume for each oxide, which the added thickness mostly repeats.", "note": "This is one small glass. Its step scatters from glass to glass by 0.6 to 1.2 V, depending on the layer, so only the mean of many is a prediction. A state's shares are as the DFT code divides it among the atoms, and another division would give other shares.", "zero_of_the_shifts": "The blank only adds HfO₂ to HfO₂, which should shift nothing, yet its vacuum step lies 0.26 ± 0.05 V from that of the stack with no layer, for an unknown cause. So the zero of these shifts is unsure by about that much, and those from the blank were mostly more negative than the measured ones.", "threshold_shift_of_all_cells_V": {"mean": -0.518, "standard_error": 0.067, "cells": 126, "mean_from_the_stack_with_no_layer": -0.249}, "r2SCAN": {"vacuum_step_hafnia_less_silica_eV": -3.026, "slab_gap_eV": 0.392, "highest_filled_state_shares": {"Si": 0.04, "O": 0.94, "Hf": 0.0, "Ce": 0.0, "Ac": 0.02}, "lowest_empty_state_shares": {"Si": 0.0, "O": 0.04, "Hf": 0.0, "Ce": 0.95, "Ac": 0.0}, "threshold_shift_V": 0.721, "largest_force_left_eV_per_angstrom": 0.102, "dopants": {"Ac": {"effective_coordination_number": 5.68, "oxygen_bond_angstrom": 2.524, "share_of_its_oxygens_on_Si": 0.68, "share_of_its_oxygens_on_Hf": 0.36}, "Ce": {"effective_coordination_number": 5.55, "oxygen_bond_angstrom": 2.283, "share_of_its_oxygens_on_Si": 0.25, "share_of_its_oxygens_on_Hf": 0.83}}, "Si_O_Si_bridges": 40, "oxygens_on_one_Si": 16, "O_O_bonds": 0}, "structure_from_the_learned_potentials": {"cell_angstrom": [10.5, 10.5, 30.0], "elements": "Si O Si Si Si O O Si O O Si O O O O O Si O Si O O O O Si O Si Si O O O O Si O O O Si Si Si O O O Si Si Si Si O Si O O O O O O Si O O Si O O O O O O O O O Si O O Si O O Hf Hf O O O O Hf O Hf O O O O O O O Hf O O O O Hf Hf O O O Hf Hf O O Hf Hf O O O Hf O O O O O O O Hf Hf O Hf O O O O O O O O Hf O Hf O Hf Hf O O Hf O Hf O Hf O Hf Hf O Ce Ac Ac O O Ac O O O O Ac Ac O Ce O O O O Ac O O", "tags": "000101000001100001110101011000110100001110110110101011000011010011101011212221211122111211212222122122212211221122212211112211121211211221221111111111111111111111111", "positions_angstrom": [[4.517, 4.554, 6.31], [3.075, 4.313, 7.004], [4.161, 9.939, 6.328], [6.575, 4.873, 12.97], [8.043, 7.101, 6.393], [3.987, 0.81, 10.373], [4.951, 3.144, 5.654], [3.866, 0.668, 8.808], [1.1, 3.578, 8.671], [8.564, 9.489, 8.759], [5.426, 1.963, 6.671], [8.1, 10.053, 11.222], [0.597, 0.061, 12.814], [9.339, 2.092, 8.399], [1.422, 2.11, 6.563], [8.844, 5.83, 5.797], [1.598, 0.598, 7.144], [8.857, 2.151, 12.71], [7.312, 9.139, 12.28], [6.156, 8.36, 11.448], [9.036, 8.365, 6.455], [6.857, 2.502, 15.653], [6.899, 2.22, 7.237], [0.87, 3.873, 14.024], [2.257, 0.732, 8.622], [5.296, 7.038, 11.127], [9.383, 9.836, 10.245], [7.51, 6.721, 7.891], [4.508, 1.939, 8.025], [8.569, 0.456, 6.502], [0.002, 0.458, 10.18], [0.376, 8.985, 12.625], [5.689, 4.797, 7.417], [5.401, 1.739, 18.418], [2.621, 10.382, 6.108], [6.006, 6.187, 8.19], [9.541, 4.578, 6.512], [8.461, 1.982, 7.018], [3.769, 7.578, 11.235], [5.686, 6.257, 9.772], [10.122, 8.632, 11.218], [9.264, 9.726, 7.292], [5.417, 3.056, 15.141], [7.792, 7.132, 14.458], [1.624, 3.633, 7.118], [4.34, 1.863, 15.026], [10.327, 8.097, 15.62], [5.227, 0.574, 5.856], [5.489, 5.888, 12.295], [0.638, 4.596, 6.253], [2.243, 3.979, 13.174], [5.017, 7.252, 7.469], [9.142, 6.941, 15.436], [3.238, 8.475, 12.52], [9.304, 4.631, 8.146], [4.519, 5.859, 5.32], [5.155, 7.275, 5.842], [0.322, 10.137, 7.336], [7.689, 4.386, 11.928], [3.413, 10.06, 12.65], [6.736, 7.377, 5.458], [10.102, 4.402, 13.125], [4.384, 8.617, 5.421], [4.37, 9.854, 7.967], [1.674, 8.013, 12.667], [9.85, 3.565, 10.626], [9.113, 3.582, 12.103], [8.979, 3.137, 5.996], [1.134, 4.759, 15.4], [10.008, 3.449, 9.031], [4.73, 4.212, 16.085], [5.61, 3.76, 13.658], [3.639, 2.817, 23.16], [1.643, 3.742, 19.967], [8.882, 1.406, 22.675], [3.641, 1.445, 24.635], [1.892, 3.935, 22.858], [3.621, 7.995, 21.036], [0.14, 2.82, 23.156], [2.928, 10.083, 16.167], [5.188, 8.974, 20.191], [3.36, 2.547, 21.004], [5.388, 1.406, 22.674], [3.637, 6.705, 24.606], [10.439, 3.75, 18.484], [0.367, 5.548, 20.154], [7.06, 7.797, 21.004], [1.894, 9.192, 22.846], [6.014, 5.666, 20.826], [2.108, 6.937, 18.513], [7.14, 4.266, 24.679], [9.105, 6.677, 18.419], [3.636, 4.263, 24.68], [0.143, 8.075, 23.126], [5.388, 5.413, 24.244], [8.888, 3.932, 22.864], [6.701, 7.94, 15.315], [3.646, 9.501, 24.664], [8.893, 0.15, 24.252], [1.918, 6.879, 20.507], [5.388, 3.933, 22.868], [0.142, 4.265, 24.673], [7.142, 8.072, 23.131], [5.291, 1.894, 20.387], [0.139, 6.705, 24.598], [5.385, 6.66, 22.652], [8.813, 9.179, 19.493], [8.854, 3.573, 19.785], [5.397, 9.19, 22.849], [1.892, 6.665, 22.648], [0.218, 7.962, 21.058], [1.264, 7.533, 16.059], [7.137, 1.447, 24.636], [0.144, 9.503, 24.664], [0.142, 1.446, 24.626], [8.524, 0.429, 20.779], [3.644, 8.072, 23.128], [7.137, 6.705, 24.607], [7.145, 1.843, 17.56], [3.038, 5.222, 20.376], [7.403, 0.036, 16.732], [1.717, 9.666, 18.789], [8.884, 6.661, 22.649], [7.146, 9.502, 24.67], [6.556, 0.001, 20.419], [7.332, 2.443, 20.986], [8.778, 1.372, 19.034], [1.891, 5.413, 24.237], [2.36, 4.214, 17.988], [7.137, 2.819, 23.161], [0.074, 2.938, 21.034], [9.043, 7.118, 20.36], [8.889, 5.413, 24.239], [10.213, 8.821, 14.171], [5.527, 6.759, 19.279], [5.395, 0.151, 24.253], [1.896, 1.409, 22.673], [10.337, 10.338, 18.392], [8.892, 9.19, 22.847], [1.895, 0.151, 24.25], [7.764, 3.633, 18.185], [2.066, 0.667, 20.586], [2.901, 8.552, 17.394], [4.74, 9.042, 18.276], [0.371, 5.585, 17.52], [1.907, 1.343, 11.34], [9.208, 0.83, 14.54], [4.025, 7.895, 13.824], [5.38, 4.046, 19.936], [3.426, 5.712, 14.483], [6.933, 10.167, 13.455], [0.073, 0.209, 20.581], [0.021, 1.014, 16.836], [3.953, 6.904, 16.652], [4.958, 10.003, 14.735], [2.167, 1.95, 16.509], [4.008, 0.111, 20.506], [4.172, 5.295, 18.145], [7.279, 5.623, 14.212], [7.942, 5.276, 20.544], [9.776, 9.01, 16.844], [1.815, 1.843, 19.066], [7.328, 8.322, 17.553], [8.069, 7.864, 13.036], [0.653, 2.352, 14.547]]}, "structure_after_r2SCAN": {"cell_angstrom": [10.5, 10.5, 30.0], "elements": "Si O Si Si Si O O Si O O Si O O O O O Si O Si O O O O Si O Si Si O O O O Si O O O Si Si Si O O O Si Si Si Si O Si O O O O O O Si O O Si O O O O O O O O O Si O O Si O O Hf Hf O O O O Hf O Hf O O O O O O O Hf O O O O Hf Hf O O O Hf Hf O O Hf Hf O O O Hf O O O O O O O Hf Hf O Hf O O O O O O O O Hf O Hf O Hf Hf O O Hf O Hf O Hf O Hf Hf O Ce Ac Ac O O Ac O O O O Ac Ac O Ce O O O O Ac O O", "tags": "000101000001100001110101011000110100001110110110101011000011010011101011212221211122111211212222122122212211221122212211112211121211211221221111111111111111111111111", "positions_angstrom": [[4.517, 4.554, 6.31], [3.075, 4.313, 7.004], [4.161, 9.939, 6.328], [6.123, 4.309, 12.696], [8.043, 7.101, 6.393], [4.012, 0.797, 10.37], [4.951, 3.144, 5.654], [3.866, 0.668, 8.808], [1.1, 3.578, 8.671], [8.564, 9.489, 8.759], [5.426, 1.963, 6.671], [7.97, 9.532, 11.231], [0.456, -0.364, 12.908], [9.339, 2.092, 8.399], [1.422, 2.11, 6.563], [8.844, 5.83, 5.797], [1.598, 0.598, 7.144], [8.571, 1.761, 12.342], [7.101, 8.567, 12.17], [5.769, 8.052, 11.417], [9.036, 8.365, 6.455], [5.997, 1.696, 15.306], [6.899, 2.22, 7.237], [0.326, 3.502, 13.861], [2.257, 0.732, 8.622], [5.005, 6.687, 11.045], [9.294, 9.641, 10.259], [7.51, 6.721, 7.891], [4.508, 1.939, 8.025], [8.569, 0.456, 6.502], [-0.176, 0.336, 10.311], [0.19, 8.599, 12.546], [5.689, 4.797, 7.417], [4.674, 0.978, 18.103], [2.621, 10.382, 6.108], [6.006, 6.187, 8.19], [9.541, 4.578, 6.512], [8.461, 1.982, 7.018], [3.437, 7.107, 11.027], [5.639, 6.046, 9.734], [10.099, 8.37, 11.049], [9.264, 9.726, 7.292], [4.681, 2.446, 14.705], [7.428, 6.407, 14.155], [1.624, 3.633, 7.118], [3.56, 1.329, 14.422], [9.813, 7.536, 15.34], [5.227, 0.574, 5.856], [5.106, 5.46, 12.144], [0.638, 4.596, 6.253], [1.642, 3.533, 12.921], [5.017, 7.252, 7.469], [8.798, 6.248, 15.104], [2.941, 8.023, 12.306], [9.304, 4.631, 8.146], [4.519, 5.859, 5.32], [5.155, 7.275, 5.842], [0.322, 10.137, 7.336], [7.235, 3.891, 11.624], [3.106, 9.592, 12.313], [6.736, 7.377, 5.458], [9.506, 4.08, 13.098], [4.384, 8.617, 5.421], [4.37, 9.854, 7.967], [1.41, 7.517, 12.646], [9.711, 3.529, 10.597], [8.74, 3.258, 11.888], [8.979, 3.137, 5.996], [0.686, 4.457, 15.17], [10.008, 3.449, 9.031], [4.027, 3.54, 15.736], [5.055, 3.229, 13.305], [2.939, 2.017, 22.839], [0.947, 2.997, 19.643], [8.182, 0.606, 22.354], [2.941, 0.645, 24.313], [1.192, 3.135, 22.537], [2.922, 7.232, 20.734], [-0.56, 2.021, 22.834], [2.598, 9.439, 15.946], [4.542, 8.209, 19.954], [2.672, 1.772, 20.696], [4.687, 0.607, 22.353], [2.937, 5.905, 24.284], [9.752, 3.087, 18.107], [-0.291, 4.798, 19.832], [6.369, 7.019, 20.702], [1.194, 8.392, 22.525], [5.327, 4.84, 20.509], [1.475, 6.186, 18.183], [6.439, 3.466, 24.358], [8.473, 5.913, 18.103], [2.936, 3.463, 24.359], [-0.558, 7.275, 22.805], [4.687, 4.613, 23.923], [8.188, 3.132, 22.542], [6.324, 7.214, 14.986], [2.945, 8.701, 24.343], [8.192, -0.649, 23.931], [1.247, 6.122, 20.173], [4.687, 3.133, 22.547], [-0.559, 3.466, 24.352], [6.442, 7.272, 22.809], [4.601, 1.111, 20.069], [-0.562, 5.905, 24.277], [4.685, 5.86, 22.331], [8.134, 8.417, 19.213], [8.169, 2.829, 19.38], [4.696, 8.39, 22.528], [1.192, 5.865, 22.327], [-0.463, 7.187, 20.75], [0.778, 7.092, 15.81], [6.436, 0.647, 24.314], [-0.556, 8.703, 24.343], [-0.559, 0.646, 24.304], [7.857, -0.322, 20.423], [2.943, 7.273, 22.807], [6.436, 5.906, 24.286], [6.399, 1.111, 17.207], [2.349, 4.459, 20.092], [6.663, -0.695, 16.485], [1.097, 8.928, 18.495], [8.183, 5.862, 22.328], [6.446, 8.702, 24.348], [5.882, -0.746, 20.133], [6.625, 1.704, 20.669], [8.095, 0.647, 18.685], [1.191, 4.613, 23.916], [1.704, 3.46, 17.707], [6.437, 2.019, 22.84], [-0.643, 2.197, 20.702], [8.357, 6.374, 20.028], [8.189, 4.613, 23.918], [9.743, 8.302, 13.914], [4.816, 5.942, 19.004], [4.694, -0.649, 23.932], [1.195, 0.609, 22.352], [9.708, 9.627, 18.06], [8.192, 8.39, 22.526], [1.195, -0.649, 23.929], [7.053, 2.902, 17.804], [1.39, -0.106, 20.258], [2.342, 7.905, 17.095], [4.161, 8.288, 18.061], [-0.226, 4.944, 17.171], [1.856, 1.092, 11.406], [8.824, 0.364, 14.16], [3.776, 7.47, 13.587], [4.672, 3.269, 19.579], [2.95, 5.3, 14.097], [6.8, 9.522, 13.421], [-0.602, -0.545, 20.269], [-0.486, 0.237, 16.51], [3.413, 6.208, 16.412], [4.653, 9.577, 14.459], [1.668, 1.244, 16.228], [3.335, -0.663, 20.226], [3.519, 4.554, 17.801], [6.892, 4.888, 13.995], [7.257, 4.51, 20.189], [9.118, 8.285, 16.601], [1.089, 1.093, 18.775], [6.631, 7.564, 17.243], [7.725, 7.125, 12.725], [0.104, 2.042, 14.498]]}, "run_times": ["melt and quench of 2 cells with the learned potential PET-MAD, 64 runs (165 atoms): 2,107 to 7,137 s each on 4 vCPUs (AMD EPYC, Intel Xeon).", "r²SCAN relaxation, 128 runs (165 atoms): 450 to 18,720 s each on 16 vCPUs (AMD EPYC, Intel Xeon).", "HSE06 single point, 4 runs (165 atoms): 809 to 3,202 s each on 16 vCPUs (AMD EPYC, Intel Xeon)."]}